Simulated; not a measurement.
{"title": "Infrared bands before and after a step. GeH₄(g) → GeH₃* + H*, at neighbouring atoms of two dimers in one row (bare Ge and bare Ge) on Si(001)-2×1", "sort": "dissociative adsorption", "process": "epitaxy on Si from the vapour, or its doping, pretreatment or contamination", "equation": "GeH₄(g) → GeH₃* + H*", "surface": "Si(001)-2×1: rows of dimers, eight to a cell. It is clean. The site is neighbouring atoms of two dimers in one row (Ge and Ge), which are bare. In the equation, * marks a group on the surface.", "molecules": ["germane"], "series": [{"series": "dissociative adsorption, as the site's atoms change (reaction: GeH₄(g) → GeH₃* + H*; crystal: Si; face: (001)-2×1; cover of the other sites: none; site: neighbouring atoms of two dimers in one row)", "what_changes": "the site's atoms", "here": "at neighbouring atoms of two dimers in one row (bare Ge and bare Ge)"}, {"series": "dissociative adsorption, as the reaction changes (crystal: Si; face: (001)-2×1; cover of the other sites: none; at neighbouring atoms of two dimers in one row (bare Ge and bare Ge))", "what_changes": "the reaction", "here": "GeH₄(g) → GeH₃* + H*"}, {"series": "dissociative adsorption, as the site changes (reaction: GeH₄(g) → GeH₃* + H*; crystal: Si; face: (001)-2×1; cover of the other sites: none; site's atoms: Ge and Ge)", "what_changes": "the site", "here": "at neighbouring atoms of two dimers in one row (bare Ge and bare Ge)"}], "method": {"structures": "The slab has 7 atomic layers, and was built at the bulk's r²SCAN+rVV10 lattice constants. Its lowest two layers are held, as is the underside's ending of H. The top's reconstruction and cover were chosen, and weren't tested against others. A learned potential (or in a few steps a rule) proposed the step's product, and r²SCAN+rVV10 in our DFT code relaxed it and the surface before the step. Lower forms may exist. The periodic cell is 15.37 by 15.37 Å at 90°, with about 10 Å of vacuum along z. For this record each method relaxed all but the 64 held atoms again, in that same cell, by our quasi-Newton optimiser on VASP's forces, to 0.015 eV/Å unless a doubt says otherwise.", "dft": "Plane-wave PAW DFT in VASP 6.6.1, with a cutoff of 520 eV, the single k-point (0.25, 0.25), Gaussian smearing of 0.02 eV, a dipole correction, and no spin unless a note says so. A value is r²SCAN+rVV10's unless it names another method.", "vibrations": "Each method's force constants are from central differences of its forces, at ±0.03 Å, or ±0.015 Å for an H on C, N, O, F or another H. Only the atoms whose positions are listed move: the added and the reacting groups, some other groups whose bond to H the step stretches, shortens or turns, and some of the atoms that hold them. The others are held in place, and atoms that a translation of the slab relates share their constants.", "bands": "A band gathers nearby modes with one assignment, and gives their summed intensity and their mean wavenumber, weighted by the intensities of r²SCAN+rVV10's modes. Another method's modes, and those with every moving H replaced by D, are matched by overlap, and left out where that is poor. Modes under 300 cm⁻¹ aren't given, nor the slab's own, nor most that are dark because like groups move out of phase. A band's coupling is the kinetic energy that the held neighbours would have as free masses, as a share of its own. It's stated from 4%, where the band is less sure, and the band is left out from 8%, or from 30% for a ligand's own motion. Some that are given still lie among the slab's own phonons, and would mix with them.", "assignments": "Our code makes the assignments, by each bond's share of the potential energy and the bends' kinetic energies. Shares are rough for bends, and for bonds in a ring or a bridge, so a name with a share under half is unsure too. “On” lists a group's bonded neighbours, and a dash says nothing of a bond's order. Symmetric and antisymmetric compare a bridge's bonds to like atoms, and otherwise the like bonds of the atom that is named first. A force constant is the Cartesian one between the bond's two atoms, along the bond, and not a valence one.", "intensities": "An intensity is the usual double-harmonic one, per mole of cells, for only the named directions of the field. The normal one is from the slope of the whole cell's dipole, so it includes the slab's screening, and is that for a field in the vacuum. That slope is found from the forces in fields of ±0.1 V/Å. The in-plane one sums both directions, from PBEsol's Born charges by perturbation theory, with no dipole correction. These are rough on so few k-points, and what their sum misses zero by is taken off the slab's own heavy atoms. ", "anharmonicity": "“With anharmonicity” is an estimate for stretches of H, which takes each bond as a Morse oscillator whose exponent is from DFT's forces at ±0.06 Å, with one exponent for all of a carbon's H. It's rough for hydrogen-bonded groups."}, "known_errors": ["Against 31 measured bands of groups on semiconductors, r²SCAN+rVV10's wavenumbers (with anharmonicity for stretches of H, and otherwise harmonic) are a median 0.6% off, or 12 cm⁻¹, with 12 too high. 30 are within 6%, and the worst is 7% off. Of 23 differences of 20 cm⁻¹ or more between like bands, 23 have the right sign, and their median error is 30%. That passed our marks, which were a median of 2.5%, nine in ten within 6%, four signs in five, and differences to 50%.", "Intensities weren't checked on surfaces. In 21 measured bands of 8 small gases, r²SCAN+rVV10's are a median 18% off, and lie between 0.7 and 1.6 times the measured ones, which are themselves unsure by 10 to 20%.", "On 10 structures, letting one more shell of atoms move moved the bands above 1200 cm⁻¹ by a median of under 0.1% (at most 0.9%), and moved or split the lower ones by a median 0.7% (at most 7.4%). The former's intensities of over 10 km/mol changed by a median of under 1% (at most 87%).", "On 10 structures, a cutoff of 800 eV with finer grids (or on a metal a finer k-mesh and semicore shells) moved the bands above 1200 cm⁻¹ by a median 0.4% (at most 0.9%), and moved or split the lower ones by a median 0.2% (at most 2.1%). The former's intensities of over 10 km/mol changed by a median 3% (at most 25%).", "Wavenumbers are unscaled, and are for this one structure at rest, with its periodic images moving in phase. Overtones, Fermi resonances, line widths, temperature, other conformers and sites, and coupling to groups that are held are all left out."], "after_the_step": {"moving_atoms": "Ge₃H₄", "modes_given": "11 of 21", "bands": [{"assignment": "antisymmetric Ge–H stretch of GeH₃ on Ge", "at": "Ge145", "modes": 2, "harmonic_per_cm": {"r²SCAN+rVV10": 2158, "rev-vdW-DF2": 2078, "PBEsol": 2102}, "range_per_cm": [2152, 2162], "by_field_per_cm": {"normal": 2154, "in_plane": 2159}, "with_anharmonicity_per_cm": 2081, "harmonic_with_D_per_cm": 1539, "normal_intensity_km_per_mol": {"r²SCAN+rVV10": 13, "rev-vdW-DF2": 13, "PBEsol": 3.7}, "in_plane_intensity_km_per_mol": {"PBEsol": 230}, "bond_Å": {"r²SCAN+rVV10": 1.527, "rev-vdW-DF2": 1.54, "PBEsol": 1.534}, "force_constant_eV_per_Å2": 16.0}, {"assignment": "symmetric Ge–H stretch of GeH₃ on Ge", "at": "Ge145", "modes": 1, "harmonic_per_cm": {"r²SCAN+rVV10": 2129, "rev-vdW-DF2": 2043, "PBEsol": 2071}, "with_anharmonicity_per_cm": 2051, "harmonic_with_D_per_cm": 1509, "normal_intensity_km_per_mol": {"r²SCAN+rVV10": 24, "rev-vdW-DF2": 25, "PBEsol": 27}, "in_plane_intensity_km_per_mol": {"PBEsol": 34}, "bond_Å": {"r²SCAN+rVV10": 1.528, "rev-vdW-DF2": 1.541, "PBEsol": 1.535}, "force_constant_eV_per_Å2": 15.9}, {"assignment": "Ge–H stretch of GeH on three Si", "at": "Ge11", "modes": 1, "harmonic_per_cm": {"r²SCAN+rVV10": 2054, "rev-vdW-DF2": 1959, "PBEsol": 1992}, "with_anharmonicity_per_cm": 1974, "harmonic_with_D_per_cm": 1462, "normal_intensity_km_per_mol": {"r²SCAN+rVV10": 17, "rev-vdW-DF2": 17, "PBEsol": 15}, "in_plane_intensity_km_per_mol": {"PBEsol": 57}, "bond_Å": {"r²SCAN+rVV10": 1.542, "rev-vdW-DF2": 1.558, "PBEsol": 1.551}, "force_constant_eV_per_Å2": 14.8}, {"assignment": "antisymmetric deformation of GeH₃ on Ge", "at": "Ge145", "modes": 2, "harmonic_per_cm": {"r²SCAN+rVV10": 874, "rev-vdW-DF2": 844, "PBEsol": 841}, "harmonic_with_D_per_cm": 621, "normal_intensity_km_per_mol": {"r²SCAN+rVV10": 0.7, "rev-vdW-DF2": 0.9, "PBEsol": 0.1}, "in_plane_intensity_km_per_mol": {"PBEsol": 100}}, {"assignment": "umbrella of GeH₃ on Ge", "at": "Ge145", "modes": 1, "harmonic_per_cm": {"r²SCAN+rVV10": 763, "rev-vdW-DF2": 736, "PBEsol": 726}, "harmonic_with_D_per_cm": 548, "normal_intensity_km_per_mol": {"r²SCAN+rVV10": 120, "rev-vdW-DF2": 110, "PBEsol": 110}, "in_plane_intensity_km_per_mol": {"PBEsol": 65}}, {"assignment": "bend of GeH on three Si", "at": "Ge11", "modes": 2, "harmonic_per_cm": {"r²SCAN+rVV10": 573, "rev-vdW-DF2": 544, "PBEsol": 540}, "range_per_cm": [570, 576], "harmonic_with_D_per_cm": 408, "normal_intensity_km_per_mol": {"r²SCAN+rVV10": 0.1, "rev-vdW-DF2": 0.1, "PBEsol": 0.0}, "in_plane_intensity_km_per_mol": {"PBEsol": 410}}, {"assignment": "rock of GeH₃ on Ge", "at": "Ge145", "modes": 2, "harmonic_per_cm": {"r²SCAN+rVV10": 457, "rev-vdW-DF2": 441, "PBEsol": 442}, "range_per_cm": [456, 463], "harmonic_with_D_per_cm": 335, "normal_intensity_km_per_mol": {"r²SCAN+rVV10": 0.6, "rev-vdW-DF2": 0.6, "PBEsol": 0.3}, "in_plane_intensity_km_per_mol": {"PBEsol": 23}}], "agreement": "rev-vdW-DF2's wavenumbers lie a mean 4.0% below r²SCAN+rVV10's, and it agrees on the order of 6 of 6 pairs of bands 20 to 200 cm⁻¹ apart. PBEsol's wavenumbers lie a mean 3.7% below r²SCAN+rVV10's, and it agrees on the order of 6 of 6 pairs of bands 20 to 200 cm⁻¹ apart.", "positions_Å": "Ge11 8.44 7.66 13.80; Ge15 8.36 11.53 13.75; Ge145 7.70 11.60 16.07; H146 7.77 7.69 15.19; H147 6.18 11.43 16.12; H148 8.36 10.47 16.85; H149 8.08 12.95 16.67"}, "difference_spectrum": {"about": "r²SCAN+rVV10's harmonic spectrum of the moving groups alone, after the step less before, for a field along the normal, with Gaussian lines 20 cm⁻¹ wide at half height. These are its largest peaks above 950 cm⁻¹ that come from the bands given, each as the km/mol of one line of the same height. A band that only shifts makes a loss beside a gain, though one of the two can be too low or too weak to be listed. Gases aren't included. Nor are any groups that were held, whose intensities can change by as much or more, as an adsorbate screens or turns them.", "peaks": [{"per_cm": 2152, "gain": 12, "mostly": "antisymmetric Ge–H stretch of GeH₃ on Ge"}, {"per_cm": 2129, "gain": 25, "mostly": "symmetric Ge–H stretch of GeH₃ on Ge"}, {"per_cm": 2054, "gain": 17, "mostly": "Ge–H stretch of GeH on three Si"}]}, "notes": ["No bands were calculated before the step, where the reacting site has only bare atoms."], "run_times": ["r²SCAN+rVV10 relaxation in VASP, after a rough warm-up in PBEsol (149 atoms): 1,377 s on 32 vCPUs (AMD EPYC).", "r²SCAN+rVV10 force constants and dipole derivatives by finite differences in VASP, after a rough warm-up in PBEsol, 2 runs (149 atoms): 10,484 to 10,647 s each on 32 vCPUs (AMD EPYC).", "r²SCAN+rVV10 forces in two fields along the normal in VASP, after a rough warm-up in PBEsol (149 atoms): 1,488 s on 32 vCPUs (AMD EPYC).", "rev-vdW-DF2 relaxation in VASP, after a rough warm-up in PBEsol (149 atoms): 1,744 s on 16 vCPUs (AMD EPYC).", "rev-vdW-DF2 force constants and dipole derivatives by finite differences in VASP, after a rough warm-up in PBEsol (149 atoms): 17,911 s on 16 vCPUs (AMD EPYC).", "rev-vdW-DF2 forces in two fields along the normal in VASP, after a rough warm-up in PBEsol (149 atoms): 1,610 s on 16 vCPUs (AMD EPYC).", "PBEsol relaxation in VASP, after a rough warm-up in PBEsol (149 atoms): 1,493 s on 16 vCPUs (AMD EPYC).", "PBEsol force constants and dipole derivatives by finite differences in VASP, after a rough warm-up in PBEsol (149 atoms): 9,921 s on 16 vCPUs (AMD EPYC).", "PBEsol Born charges by perturbation theory in VASP, after a rough warm-up in PBEsol (149 atoms): 3,194 s on 16 vCPUs (Intel Xeon).", "PBEsol forces in two fields along the normal in VASP, after a rough warm-up in PBEsol (149 atoms): 578 s on 16 vCPUs (AMD EPYC)."]}